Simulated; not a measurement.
{"formula": "Ag3HfF7", "space_group": "Cm", "property": "point defect", "of": {"defect": "Hf on Ag's site", "site_is_one_of": [["Ag", "2a", 0, 0, 0], ["Ag", "4b", 0.0086, 0.2142, 0.6043]]}, "method": {"name": "r²SCAN supercell at one k-point, searched from several starting structures in PBEsol, corrected for its size, and set against HSE06's band edges", "program": "VASP 6.6.1, with our DFT code for the band edges and the permittivity, and pydefect 0.10.1 for the correction"}, "notes": ["Charges from +3 to +1 were calculated, in a supercell of 55 atoms whose images lie 9.6 Å apart. There, at one mean-value k-point, away from Γ, VASP relaxed nine defect structures with PBEsol, and then, with r²SCAN, the best at each charge that the defect held. A relaxation stops, often at its first step in the second functional, once it is predicted to gain under 4 meV more in the first or 8 meV in the second, and that gain is counted. One that runs out of steps may have up to 50 meV left. The size correction (after Kumagai and Oba) uses a static permittivity of 7 to 35 by axis.", "The band edges are HSE06's, by our DFT code, 3.5 eV apart. Aligned by the mean electrostatic potential, HSE06's valence-band top lies 1.05 eV below r²SCAN's, and its conduction-band bottom 0.47 eV above r²SCAN's, whose gap is 1.97 eV with the supercell's settings. These values leave out spin–orbit coupling, which narrows the ground state's gap by 0.09 eV. Unless it is said below, a deep level stays put while those edges move, so its depth changes by that edge's shift.", "The remaining notes are on the crystal's structure and ground state.", "r²SCAN puts Cu's and Ag's filled d levels too high, so such a compound's gap is typically 1 to 2 eV too narrow, and can close."], "caution": "Some of these results are doubtful; see the notes after them.", "structure": {"cell": {"a": 7.723, "b": 7.587, "c": 6.26, "beta": 119.99}, "sites": [["Ag", "2a", 0, 0, 0], ["Ag", "4b", 0.0086, 0.2142, 0.6043], ["Hf", "2a", 0.5547, 0, 0.1056], ["F", "2a", 0.3402, 0, 0.2049], ["F", "2a", 0.6288, 0, 0.8291], ["F", "2a", 0.8664, 0, 0.2779], ["F", "4b", 0.1432, 0.2883, 0.3343], ["F", "4b", 0.364, 0.1878, 0.8619]], "relaxed_in": "r²SCAN", "starting_structure": "a calculated one from the Alexandria database"}, "values": {"stable_charges": null, "transition_levels": null, "formation_energy_with_fermi_level_at_valence_band_top_eV": null, "formation_energy_with_fermi_level_in_mid_gap_eV": null}, "ground_state": {"method": "r²SCAN", "program": "our DFT code", "energy_above_hull_meV_per_atom": 14, "magnetic_order": "none"}, "notes_on_the_results": {"notes": ["The defect's levels aren't settled, since at a charge of +3 and +1 the whole cell rearranged. Started from the same rearrangement, the perfect supercell gains nothing that matters in PBEsol, so the rearrangement is the defect's own, and reaches too far for this cell.", "These further numbers aren't settled. States at a charge of +3 and +1 aren't counted, since the whole cell rearranged. If they are counted, then by r²SCAN's own states, at +3 and +1, (+3/+1) lies 0.26 eV below the conduction-band bottom. The formation energy in mid-gap is then 3.32 eV, under the conditions of growth that favour the defect most."], "on_the_method": {"known_error": "This sort of defect wasn't checked systematically, but donors' levels deeper than 0.1 eV were 0.4 eV from measured ones on average, and anion vacancies' 0.6 eV; formation energies were 0.5 eV off for Schottky and Frenkel pairs, nearly all in halides, and a like calculation of neutral oxygen vacancies was 0.8 eV off."}}, "run_times": {"this_property": ["Our DFT code, r²SCAN single point (11 atoms, 60 k-points): 12 s on 4 vCPUs (AMD EPYC).", "Our DFT code, HSE06 single point with band energies (11 atoms, 60 k-points, bands at 3 k-points): 76 s on 16 vCPUs (AMD EPYC).", "Our DFT code, r²SCAN single point with band energies (11 atoms, 128 k-points, bands at 4 k-points): 19 s on 4 vCPUs (AMD EPYC).", "Our DFT code, r²SCAN DFPT Γ-point phonons, permittivity and Born charges with their ground state (11 atoms, 100 k-points, further k-points of its own for the field's response): 63 s on 16 vCPUs (AMD EPYC).", "pydefect, finite-size charge corrections, 11 runs: 2 to 3 s each on 4 vCPUs (AMD EPYC), summing to 23 s.", "Its runs, timed or not, include those on the perfect crystal, and any on an element, but not those behind its hull of competing phases."]}}